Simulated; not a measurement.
{"formula": "Ga2S3", "space_group": "P6_122", "property": "Bader charges", "method": {"name": "r²SCAN, with Bader's analysis of the density", "program": "our DFT code", "known_error": "In our tests on over 100 crystals, our DFT code's and VASP's mean charges of an element differed by 0.01 e in the median, and by about 0.3 e at most, in perchlorates, where our DFT code's match a calculation with all the electrons."}, "notes": ["A Bader charge is not an oxidation state: in a salt it's usually smaller, and in an alloy it also counts how the atoms share the space.", "Our own script averages the atoms' charges, and gives any maximum of the density on a bond between two like atoms of a non-metal or metalloid to those atoms.", "The remaining notes are on the crystal's structure and ground state.", "The gap in r²SCAN is typically 20 to 30% too narrow, by our tests."], "caution": "The crystal's structure or ground state is in some doubt; see the notes after the results.", "structure": {"cell": {"a": 6.423, "c": 18.436}, "sites": [["Ga", "12c", 0.0068, 0.3142, 0.0269], ["S", "6a", 0.6528, 0, 0], ["S", "12c", 0.0338, 0.3473, 0.1546]], "relaxed_in": "r²SCAN", "starting_structure": "a guess, made by putting other elements into another crystal's structure, and relaxing or resizing it with learned potentials"}, "values": {"mean_charges_e": {"Ga": 1.33, "S": -0.88}, "mean_basin_volumes_Å3": {"Ga": 12.5, "S": 28.3}}, "ground_state": {"method": "r²SCAN", "program": "our DFT code", "energy_above_hull_meV_per_atom": 29, "magnetic_order": "none"}, "notes_on_the_results": {"notes": ["The remaining notes are on the crystal's structure and ground state.", "The crystal's relaxation moved far from the starting structure.", "The crystal's relaxation began in space group P6_1 with 30 atoms in the primitive cell, and ended within 0.03 Å of the higher symmetry of space group P6_122.", "The crystal lies 29 meV per atom above another structure of this formula, a measured one (COD 8101056) in space group Cc."]}, "run_times": {"this_property": ["Our DFT code, r²SCAN single point with Bader charges (30 atoms, 72 k-points): 59 s on 4 vCPUs (AMD EPYC)."]}}